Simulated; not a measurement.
{"material": "amorphous Zr₉₃La₇ oxide", "nominal_atomic_percent": {"La": 2.36, "O": 66.27, "Zr": 31.37}, "how_its_cells_were_made": "The learned potential PET-MAD-S 1.6 cooled 6 melts of about 100 atoms (starting temperature 3600 to 4200 K) at 79 to 92 K/ps, with its pressure corrected to DFT's, to 45% of their starting temperature, and then to 300 K in a few ps. VASP, in r²SCAN+rVV10 without spin, then relaxed each glass's atoms and volume at 0 K. Springs kept the hot anions from pairing. So fast a quench leaves more disorder than a real glass has, and the composition may really crystallise or unmix.", "cell": "Number 3 of 6. One cell's values scatter about the glass's.", "atoms_in_the_cell": {"La": 2, "O": 65, "Zr": 31}, "structure": {"method": "A learned potential's quench, last relaxed in r²SCAN+rVV10 by our DFT code.", "cubic_cell_side_angstrom": 10.782, "positions_angstrom": {"La": [[4.18, 5.61, 3.88], [9.91, 1.49, 5.32]], "O": [[8.85, 6.56, 9.93], [5.75, 10.6, 6.67], [6.92, 9.41, 9.33], [1.69, 10.17, 1.97], [4.67, 7.02, 2.02], [9.71, 5.88, 4.79], [0.0, 3.58, 5.97], [1.63, 1.44, 9.54], [0.71, 10.6, 4.24], [5.8, 8.95, 3.59], [1.77, 5.46, 4.93], [10.21, 4.43, 8.56], [3.86, 1.13, 3.41], [5.0, 6.81, 5.7], [7.59, 3.76, 9.71], [1.16, 9.37, 10.04], [6.87, 9.89, 1.29], [7.1, 4.88, 7.07], [2.3, 1.98, 5.1], [3.17, 6.09, 8.16], [2.62, 7.76, 3.72], [4.57, 8.55, 7.66], [9.89, 9.49, 6.39], [6.02, 1.88, 2.05], [10.02, 5.26, 2.24], [0.16, 8.04, 4.3], [7.21, 6.43, 1.34], [1.82, 3.52, 7.92], [8.79, 2.58, 7.32], [9.17, 6.73, 7.14], [6.19, 4.41, 3.5], [8.07, 3.72, 1.59], [2.46, 4.1, 10.33], [3.99, 4.35, 6.01], [1.76, 9.06, 7.16], [6.45, 1.41, 9.04], [5.23, 4.33, 0.53], [6.04, 0.6, 4.34], [7.58, 6.95, 4.03], [6.07, 6.59, 9.1], [2.13, 5.17, 2.36], [0.9, 7.19, 8.8], [8.78, 9.19, 3.61], [4.0, 9.83, 1.33], [0.39, 1.0, 7.23], [9.7, 0.58, 9.29], [3.88, 1.3, 7.58], [8.36, 3.69, 4.74], [9.17, 8.57, 1.05], [9.41, 8.85, 9.19], [3.38, 7.28, 10.62], [10.01, 0.15, 1.32], [5.96, 2.5, 5.9], [7.3, 8.33, 6.53], [10.35, 3.04, 0.11], [3.63, 9.9, 5.22], [2.23, 1.98, 1.31], [8.47, 1.44, 3.46], [3.58, 9.95, 9.52], [0.3, 2.55, 2.89], [5.01, 3.79, 8.5], [0.79, 7.71, 1.68], [4.34, 1.49, 10.46], [0.36, 5.57, 10.78], [7.96, 1.37, 0.36]], "Zr": [[2.02, 3.75, 5.93], [4.38, 1.07, 5.58], [2.88, 8.16, 8.75], [5.4, 6.2, 0.28], [10.6, 7.6, 10.51], [5.28, 10.52, 8.59], [2.99, 8.14, 1.7], [1.78, 9.08, 5.16], [0.04, 9.96, 8.09], [6.76, 2.51, 3.96], [1.27, 3.83, 1.18], [8.41, 10.27, 10.6], [10.52, 9.38, 2.51], [9.03, 7.87, 5.37], [7.35, 8.24, 2.42], [9.01, 4.71, 10.72], [1.39, 5.26, 9.01], [9.32, 2.0, 1.75], [6.82, 2.9, 7.72], [5.48, 8.79, 5.69], [2.44, 0.18, 0.11], [3.41, 2.61, 9.07], [8.16, 5.16, 3.29], [7.76, 7.63, 8.47], [5.4, 10.76, 2.51], [0.65, 6.2, 3.46], [6.26, 2.58, 0.15], [1.91, 1.19, 3.15], [10.6, 2.29, 8.67], [5.0, 5.58, 7.35], [9.18, 4.73, 6.56]]}}, "density": {"method": "The volume that VASP's r²SCAN+rVV10 gave after the learned potential's quench.", "known_error": "It was 4% from the measured density (root mean square) in 45 oxide glasses and dense films.", "g_per_cm3": 5.49}, "thermal_conductivity": {"method": "Calculated by the harmonic theory of Allen and Feldman, in r²SCAN+rVV10 without spin, by our plane-wave PAW DFT code. That relaxed the cell's atoms again at its volume, to 0.003 eV/Å, and found its force constants by perturbation theory, at 500 eV and Γ. They were interpolated to 4×4×4 wavevectors, with the long-ranged forces of the Born charges. A mode's diffusivity sums its couplings to the others by the heat flux, and we gave that sum's delta function a Gaussian's standard deviation of 1.2 meV, which is four spacings of the lower half of the modes. The modes have Bose–Einstein statistics, and the structure is frozen at every temperature. Anharmonicity, the long free paths of sound waves, any electrons' heat and a film's interfaces are left out.", "known_error": "It usually reads low, and it failed its check on films. For about 55 bulk oxide glasses at room temperature, it gave a median 0.8 of the measured value, and 0.65 to 1.1 for eight in ten. About a quarter of those were measured as diffusivities, which we multiplied by our own heat capacities. For 19 oxide and nitride films the median was 0.8 too, but that range was 0.5 to 1.6, and it predicted the changes between one laboratory's films no better than assuming none. In–Zn and In–Ga–Zn oxides read 0.45 to 0.75, and no oxide of Hf or Zr could be checked. Other temperatures are nearly unchecked, and the cold values can be much lower still, as Si₃N₄'s was at 100 K.", "at_300_k_w_per_m_k": 1.01, "along_x_y_and_z_at_300_k_w_per_m_k": [0.96, 1.02, 1.05], "by_temperature_w_per_m_k": {"100 K": 0.482, "150 K": 0.692, "200 K": 0.839, "250 K": 0.94, "300 K": 1.01, "400 K": 1.09, "500 K": 1.14, "600 K": 1.17}}, "dielectric_response": {"method": "Perturbation theory in r²SCAN+rVV10 by our DFT code, on a shifted 2×2×2 mesh, with the ions' part from the harmonic modes at Γ. One soft mode can dominate that part in a cell.", "known_error": "These weren't themselves checked against measurements. In 356 oxide cells both constants were a median 2% above those of a method in VASP, whose static constant erred by about 25% against measured oxides. That one was 1.6 to 1.8 times too high for five of nine films with much La or Zr, and only 0.4 to 0.6 of the four highest measured constants, those of Nb₂O₅, SrTa₂O₆, LaLuO₃ and a bismuth borate.", "electronic_dielectric_constant": 4.67, "static_dielectric_constant": 24.2, "mean_born_charges_e": {"La": 4.39, "O": -2.61, "Zr": 5.19}}, "run_times": ["r²SCAN+rVV10 relaxation, perturbation theory with a field and Allen–Feldman sums in our DFT code (98 atoms): 573 s on 16 vCPUs (AMD EPYC)."]}